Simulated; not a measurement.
{"series": "Loss of L from InH3L as a neutral molecule, in the gas", "what_changes": "the ligand L", "about": "These values are gathered from the members' own records, and the series may have further members that aren't given here. A pair of members is compared in the methods that have both. The methods disagree on it if two put it in opposite orders, each by more than any stated margin, and it's otherwise too close to tell if one is within that margin. Signs are counted likewise. A percentage is null where the mean size is within the margin. Agreement between methods doesn't show that they're right.", "quantities": [{"quantity": "the reaction's enthalpy at 298 K, in kJ/mol", "methods_and_checks": ["Single points, in Gaussian bases, on PBE0-D3(BJ) structures, with shared vibrational and spin–orbit terms. CCSD(T) is in a triple-zeta basis, with MP2's correction to quadruple zeta. A member may never have been made. The check that follows covers only the members that are marked as within it. On 25 measured binding enthalpies of neutral ligands (mostly CO on transition metals, and amines and ethers on group 13), ωB97M-V is off by a mean of 13 kJ/mol (12%), and misses the marks that were set beforehand."], "members": [{"member": "InH3(C2H4) (L = C2H4, ethylene)", "note": "It's within the check.", "ωB97M-V": 33.1, "PBE0-D3(BJ)": 34.8, "r²SCAN-D4": 37.6, "ωB97M(2)": 33.7, "CCSD(T)": 32.2}, {"member": "InH3(CO) (L = CO, carbonyl)", "note": "It's within the check.", "ωB97M-V": 21.7, "PBE0-D3(BJ)": 25.8, "r²SCAN-D4": 29.0, "ωB97M(2)": 24.3, "CCSD(T)": 22.0}, {"member": "InH3(PH3) (L = PH3, phosphine)", "note": "It's within the check.", "ωB97M-V": 37.9, "PBE0-D3(BJ)": 44.5, "r²SCAN-D4": 45.0, "ωB97M(2)": 41.1, "CCSD(T)": 39.0}, {"member": "InH3(PMe3) (L = PMe3, trimethylphosphine)", "note": "It's within the check.", "ωB97M-V": 81.2, "PBE0-D3(BJ)": 90.9, "r²SCAN-D4": 91.0, "ωB97M(2)": 85.0, "CCSD(T)": 82.3}, {"member": "InH3(AsH3) (L = AsH3, arsine)", "note": "It's within the check.", "ωB97M-V": 30.4, "PBE0-D3(BJ)": 35.4, "r²SCAN-D4": 34.6, "ωB97M(2)": 33.8, "CCSD(T)": 31.4}, {"member": "InH3(NH3) (L = NH3, ammine)", "note": "It's within the check.", "ωB97M-V": 71.9, "PBE0-D3(BJ)": 72.7, "r²SCAN-D4": 76.4, "ωB97M(2)": 74.2, "CCSD(T)": 72.0}, {"member": "InH3(NH2Me) (L = NH2Me, methylamine)", "note": "It's within the check.", "ωB97M-V": 82.9, "PBE0-D3(BJ)": 82.8, "r²SCAN-D4": 87.0, "ωB97M(2)": 85.9, "CCSD(T)": 84.6}, {"member": "InH3(NHMe2) (L = NHMe2, dimethylamine)", "note": "It's within the check.", "ωB97M-V": 88.5, "PBE0-D3(BJ)": 86.9, "r²SCAN-D4": 91.3, "ωB97M(2)": 92.3, "CCSD(T)": 92.0}, {"member": "InH3(NMe3) (L = NMe3, trimethylamine)", "note": "It's within the check.", "ωB97M-V": 90.7, "PBE0-D3(BJ)": 86.9, "r²SCAN-D4": 91.5, "ωB97M(2)": 94.7, "CCSD(T)": 95.4}, {"member": "InH3(py) (L = py, pyridine)", "note": "It's within the check.", "ωB97M-V": 80.2, "PBE0-D3(BJ)": 80.0, "r²SCAN-D4": 83.9, "ωB97M(2)": 84.3, "CCSD(T)": 82.8}, {"member": "InH3(NCMe) (L = NCMe, acetonitrile)", "note": "It's within the check. ", "ωB97M-V": 50.3, "PBE0-D3(BJ)": 50.4, "r²SCAN-D4": 54.4, "ωB97M(2)": 52.8, "CCSD(T)": 50.8}, {"member": "InH3(OH2) (L = OH2, aqua)", "note": "It's within the check.", "ωB97M-V": 44.2, "PBE0-D3(BJ)": 42.2, "r²SCAN-D4": 47.9, "ωB97M(2)": 44.6, "CCSD(T)": 42.5}, {"member": "InH3(OMe2) (L = OMe2, dimethyl ether)", "note": "It's within the check.", "ωB97M-V": 57.1, "PBE0-D3(BJ)": 52.3, "r²SCAN-D4": 58.0, "ωB97M(2)": 59.1, "CCSD(T)": 59.0}, {"member": "InH3(SMe2) (L = SMe2, dimethyl sulfide)", "note": "It's within the check.", "ωB97M-V": 64.2, "PBE0-D3(BJ)": 67.8, "r²SCAN-D4": 70.3, "ωB97M(2)": 66.4, "CCSD(T)": 64.9}], "agreement": {"margin": 4.0, "all methods": {"on_each_member's_sign": {"agree": 14, "disagree": 0}, "on_each_pair's_order": {"agree": 82, "disagree": 0, "too_close_to_tell": 9}}, "PBE0-D3(BJ) against ωB97M-V": {"on_each_member's_sign": {"agree": 14, "disagree": 0}, "on_each_pair's_order": {"agree": 82, "disagree": 0, "too_close_to_tell": 9}, "mean_difference": 1.36, "mean_absolute_difference_as_percent_of_the_mean_size": 5.3, "mean_absolute_difference_in_changes_between_members_as_percent_of_their_mean_size": 17.0}, "r²SCAN-D4 against ωB97M-V": {"on_each_member's_sign": {"agree": 14, "disagree": 0}, "on_each_pair's_order": {"agree": 82, "disagree": 0, "too_close_to_tell": 9}, "mean_difference": 4.54, "mean_absolute_difference_as_percent_of_the_mean_size": 7.6, "mean_absolute_difference_in_changes_between_members_as_percent_of_their_mean_size": 9.8}, "ωB97M(2) against ωB97M-V": {"on_each_member's_sign": {"agree": 14, "disagree": 0}, "on_each_pair's_order": {"agree": 85, "disagree": 0, "too_close_to_tell": 6}, "mean_difference": 2.71, "mean_absolute_difference_as_percent_of_the_mean_size": 4.5, "mean_absolute_difference_in_changes_between_members_as_percent_of_their_mean_size": 4.8}, "CCSD(T) against ωB97M-V": {"on_each_member's_sign": {"agree": 14, "disagree": 0}, "on_each_pair's_order": {"agree": 85, "disagree": 0, "too_close_to_tell": 6}, "mean_difference": 1.19, "mean_absolute_difference_as_percent_of_the_mean_size": 2.6, "mean_absolute_difference_in_changes_between_members_as_percent_of_their_mean_size": 6.8}}}, {"quantity": "the length of the bond that breaks, in Å", "methods_and_checks": ["Relaxed in PBE0-D3(BJ), in the DFT code. On 33 measured gas-phase bond lengths, PBE0-D3(BJ) is off by a mean of 0.009 Å (0.5%), and passes the marks that were set beforehand."], "members": [{"member": "InH3(CO) (L = CO, carbonyl)", "PBE0-D3(BJ)": 2.569}, {"member": "InH3(PH3) (L = PH3, phosphine)", "PBE0-D3(BJ)": 2.784}, {"member": "InH3(PMe3) (L = PMe3, trimethylphosphine)", "PBE0-D3(BJ)": 2.665}, {"member": "InH3(AsH3) (L = AsH3, arsine)", "PBE0-D3(BJ)": 2.897}, {"member": "InH3(NH3) (L = NH3, ammine)", "PBE0-D3(BJ)": 2.393}, {"member": "InH3(NH2Me) (L = NH2Me, methylamine)", "PBE0-D3(BJ)": 2.373}, {"member": "InH3(NHMe2) (L = NHMe2, dimethylamine)", "PBE0-D3(BJ)": 2.37}, {"member": "InH3(NMe3) (L = NMe3, trimethylamine)", "PBE0-D3(BJ)": 2.382}, {"member": "InH3(py) (L = py, pyridine)", "PBE0-D3(BJ)": 2.36}, {"member": "InH3(NCMe) (L = NCMe, acetonitrile)", "PBE0-D3(BJ)": 2.409}, {"member": "InH3(OH2) (L = OH2, aqua)", "PBE0-D3(BJ)": 2.441}, {"member": "InH3(OMe2) (L = OMe2, dimethyl ether)", "PBE0-D3(BJ)": 2.385}, {"member": "InH3(SMe2) (L = SMe2, dimethyl sulfide)", "PBE0-D3(BJ)": 2.721}]}]}